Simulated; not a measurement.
{"formula": "SiTeS", "space_group": "P2_1/c", "property": "band gap", "method": {"name": "HSE06, without phonons or spin–orbit coupling, but for the values that name the coupling", "program": "dft", "known_error": "In our tests on 150 semiconductors to which it gave 1 to 4 eV, HSE06 missed the measured gap by 0.3 eV on average, and was up to about 1 eV too narrow in ionic ones."}, "notes": ["HSE06's band edges were sought on its k-mesh, at points where the ground state's bands lie at or near their edges, and where its own levels pointed to a narrower gap. So a place that symmetry doesn't fix is usually taken from those bands, and is only rough.", "The change that spin–orbit coupling makes to the gap is from HSE06 made self-consistent with it.", "Coordinates of k are in the reciprocal axes of the conventional cell."], "caution": "The crystal's structure or ground state is in some doubt; see the notes after the results.", "values": {"band_gap_eV": 2.68, "gap_type": "indirect", "valence_top_at": "near k = (0.1, 0.3, −0.2)", "conduction_bottom_at": "near k = (0.33, 0, −0.5)", "least_direct_gap_eV": 2.75, "least_direct_gap_at": "near k = (0.35, 0.08, −0.54)", "band_gap_with_spin_orbit_eV": 2.64, "least_direct_gap_with_spin_orbit_eV": 2.72}, "structure": {"cell": {"a": 7.453, "b": 7.689, "c": 6.668, "beta": 113.81}, "sites": [["Si", "4e", 0.1302, 0.1245, 0.1345], ["Te", "4e", 0.2852, 0.1142, 0.5475], ["S", "4e", 0.1845, 0.6217, 0.5176]], "relaxed_in": "r²SCAN+rVV10", "starting_structure": "a calculated one, made by putting other elements into a structure from the Materials Project or the Crystallography Open Database and relaxing it with the learned potential PET-OMat"}, "ground_state": {"method": "r²SCAN+rVV10", "program": "dft", "energy_above_hull_meV_per_atom": 28, "band_gap_eV": 2.15, "band_gap_with_spin_orbit_eV": 2.12, "magnetic_order": "none"}, "notes_on_the_results": {"notes": ["The remaining notes are on the crystal's structure and ground state.", "The crystal's relaxation moved far from the starting structure."]}, "run_times": {"this_property": ["HSE06 single point with band energies, 2 runs (12 atoms): 62 s (20 k-points, bands at 4 k-points) and 2.0 min (36 k-points, bands at 3 k-points) on 16 vCPUs.", "HSE06+SOC single point with band energies (12 atoms, 20 k-points, bands at 4 k-points): 27 min on 16 vCPUs (Intel Xeon).", "Together these used 8.0 vCPU-hours."]}}